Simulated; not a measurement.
{"formula": "PbZnF6", "space_group": "R-3", "property": "band gap under pressure", "method": {"name": "r²SCAN, from cells of slightly less and more volume with the shape and atoms relaxed, at 0 K", "program": "dft", "known_error": "In our tests of r²SCAN on nine mostly stiff crystals without moments, the gap's dE/d ln V was on average 1.0 eV from the measured one and its dE/dP 7 meV per GPa, though a soft crystal's error per GPa can be many times that."}, "notes": ["The slopes leave out spin–orbit coupling, which can change them.", "The remaining notes are on the crystal's structure and ground state.", "The gap of a halide in r²SCAN is typically 25 to 35% too narrow, by our tests."], "caution": "Some of these results are doubtful; see the notes after them.", "structure": {"cell": {"a": 5.173, "c": 14.321}, "sites": [["Pb", "3a", 0, 0, 0], ["Zn", "3b", 0, 0, 0.5], ["F", "18f", 0.0073, 0.3621, 0.2488]], "relaxed_in": "r²SCAN", "starting_structure": "a measured one from the Crystallography Open Database"}, "values": {"gap_slope_with_pressure_meV_per_GPa": 23.0, "gap_slope_with_log_volume_eV": -0.51, "least_direct_gap_slope_with_log_volume_eV": -0.51, "hydrostatic_bulk_modulus_GPa": 22.4}, "ground_state": {"method": "r²SCAN", "program": "dft", "energy_above_hull_meV_per_atom": 0, "band_gap_eV": 2.55, "band_gap_with_spin_orbit_eV": 2.56, "magnetic_order": "none"}, "notes_on_the_results": {"notes": ["With 2% less and more volume (steps of 0.02 in ln V), and the shape and atoms relaxed, the pressure changes by +0.50 and −0.39 GPa, which is a bulk modulus of 22.4 GPa. Each 1% of volume changes a by 0.54% and c by −0.08%.", "The r²SCAN gap changes by +8 meV when squeezed and by −12 meV when stretched, so dE/d ln V is −0.51 eV and dE/dP is 23.0 meV per GPa.", "The gap stays direct, so the least direct gap has nearly the same slope.", "A slope of under 1 eV in the volume is within the method's error, so even its sign is unsure."]}, "run_times": {"this_property": ["r²SCAN relaxation in a fixed cell, 5 runs (8 atoms, 7×7×7 k-mesh): from 5 s (2 steps) to 9 s (4 steps) on 16 vCPUs (AMD EPYC), summing to 35 s.", "r²SCAN single point with band energies, 3 runs (8 atoms, 98 k-points, bands at 50 k-points): 6 to 8 s each on 4 vCPUs (AMD EPYC), summing to 20 s.", "Together these used 11 vCPU-minutes."]}}